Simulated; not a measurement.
{"conductor": "CoAl (CsCl type)", "space_group": "Pm-3m (221)", "shape": "a free-standing wire along [111]", "atoms_in_the_bare_cut's_repeat": "Al27Co27", "nominal_diameter_nm_at_PBEsol's_lattice": 1.26, "series": ["The wires of CoAl (CsCl type) along [111]", "Conductors' bare wires of about 1.25 nm in diameter"], "about": "The ballistic conductance counts the channels that are open along the current, with the atoms at rest. It's the most that this perfect periodic structure could pass, with ideal contacts, and isn't a resistivity: a real line conducts far less once it's longer than a mean free path, and roughness can scatter its surface's states most.", "method": "Plane-wave PAW DFT in VASP, in PBEsol, r²SCAN and RPBE, at 450 eV, with the datasets Al and Co, about 11 Å of vacuum and no dipole correction. The structure is PBEsol's, and in r²SCAN and RPBE it's scaled evenly to that method's own bulk volume, without being relaxed again. The self-consistent run, which gives the work function, has a Gaussian smearing of 0.06 eV, and k-points that span 60 Å or more. In its fixed potential we took the bands and their slopes at 39 k-points in PBEsol, on a mesh that is 3 times as fine near the Fermi level. Our own script then continued each level linearly across its cell of that mesh, found the chemical potential at 300 K, and averaged the number of open channels over the electrons' energies. The bulk's values are calculated likewise, along the same direction. The nominal diameter and cross-section are those of a cylinder that holds the conductor's atoms at the bulk's mean volume for an atom. The excess energy is at 0 K, over as much of the bulk crystal as its atoms make. 1 fΩ m² is 10⁻¹⁵ Ω m², and one quantum is 77.5 µS.", "structure_found_by": "Of the round cuts of about this diameter through the crystal, we took the one that breaks the fewest bonds for its girth and keeps near the formula, by a count of bonds and not by DFT. It keeps PBEsol's bulk lattice along its axis, in the shortest repeat. PBEsol relaxed all its atoms, both as cut and from a shaken start with no symmetry. The shaken one ended no lower, to within 14 meV, so PBEsol then relaxed the other. Longer repeats and other packings weren't searched, so it needn't be the lowest form, and a real wire might reconstruct or break up. PBEsol's relaxation has 0.1 eV of smearing, and k-points that span 40 Å or more. With those it also tried a start with parallel moments and one with mixed signs. The cell is 0.273 eV lower with moments, so it was relaxed again with them, and the other methods start from those. Each method's final run also started from larger moments, whose state is taken, with no further relaxation, if it's over 3 meV lower. Another magnetic order may be lower still.", "tests": "Our sums gave free electrons' exact conductance within 1% in one, two and three dimensions, but they can miscount at a node or a small gap, usually upwards, unless the mesh there is very fine. Several metals' bulk conductances are within about 1% of those that a second code, our DFT code, gave by another method, and CoSi's and CuAl2's within 3%. A finer mesh moved most tested bulks' by at most about 1%. In six wires, of Cu, Ru, Mo, NiAl, CoSi and NbAs, a cutoff of 600 eV, 5 Å more vacuum or denser k-points in the self-consistent run moved r²SCAN's conductance by at most 1.3%, its excess energy by 0.2% and its work function by 0.09 eV (2%). Two other settings matter more. ", "lab_check": "The conductance hasn't been checked against measurements. The work functions missed our check, on 24 clean faces of ten elements, in films of 1.5 nm or more, against Derry, Kern and Worth's recommended values (as arXiv:1902.07811 quotes them). On average r²SCAN's were 0.28 eV (5.9%) off, PBEsol's 0.20 eV (4.2%) and RPBE's 0.41 eV (8.7%), mostly too low, where our mark was 5%. Their changes between faces were 38 to 43% off, against a mark of 35%, though about 89% had the right sign.", "doubts": ["Some of these results are doubtful; see the notes after them."], "results": {"PBEsol": {"ballistic_conductance_along": {"[111]": {"in_quanta_of_2e2_over_h": 6.72, "per_area_of_the_cross_section_per_fOhm_m2": 0.419, "the_bulk's_per_fOhm_m2": 0.439, "over_the_bulk's": 0.955, "quanta_with_the_chemical_potential_shifted_by_eV": {"-0.2": 9.27, "-0.1": 6.93, "+0.1": 8.33, "+0.2": 7.37}, "percent_in_the_up_spin": 33, "conductivity_over_the_bulk's_if_all_states_had_one_lifetime": 0.454}}, "density_of_states_at_the_chemical_potential_per_eV_and_atom_of_the_conductor": 0.536, "the_bulk's_density_of_states": 0.343, "work_function_eV": 4.75, "excess_energy_eV_per_atom": 0.612, "excess_energy_per_nominal_surface_J_m2": 2.74, "moments_in_the_atoms'_spheres_muB": {"least": -0.01, "most": 0.59, "sum": 7.98}}, "r²SCAN": {"lengths_scaled_by": 0.9994, "ballistic_conductance_along": {"[111]": {"in_quanta_of_2e2_over_h": 7.55, "per_area_of_the_cross_section_per_fOhm_m2": 0.472, "the_bulk's_per_fOhm_m2": 0.379, "over_the_bulk's": 1.24, "quanta_with_the_chemical_potential_shifted_by_eV": {"-0.2": 8.11, "-0.1": 8.55, "+0.1": 7.01, "+0.2": 6.89}, "percent_in_the_up_spin": 45, "conductivity_over_the_bulk's_if_all_states_had_one_lifetime": 0.884}}, "density_of_states_at_the_chemical_potential_per_eV_and_atom_of_the_conductor": 0.382, "the_bulk's_density_of_states": 0.299, "work_function_eV": 4.72, "excess_energy_eV_per_atom": 0.583, "excess_energy_per_nominal_surface_J_m2": 2.61, "moments_in_the_atoms'_spheres_muB": {"least": -0.11, "most": 1.27, "sum": 16.05}}, "RPBE": {"lengths_scaled_by": 1.0172, "ballistic_conductance_along": {"[111]": {"in_quanta_of_2e2_over_h": 9.49, "per_area_of_the_cross_section_per_fOhm_m2": 0.572, "the_bulk's_per_fOhm_m2": 0.421, "over_the_bulk's": 1.36, "quanta_with_the_chemical_potential_shifted_by_eV": {"-0.2": 8.17, "-0.1": 7.52, "+0.1": 9.21, "+0.2": 8.42}, "percent_in_the_up_spin": 44, "conductivity_over_the_bulk's_if_all_states_had_one_lifetime": 0.688}}, "density_of_states_at_the_chemical_potential_per_eV_and_atom_of_the_conductor": 0.667, "the_bulk's_density_of_states": 0.374, "work_function_eV": 4.55, "excess_energy_eV_per_atom": 0.512, "excess_energy_per_nominal_surface_J_m2": 2.22, "moments_in_the_atoms'_spheres_muB": {"least": -0.02, "most": 0.82, "sum": 11.25}}}, "agreement_on_the_conductance_per_area": {"[111]": {"range_across_methods_as_percent_of_their_mean": 31, "it_is": "above the bulk's in some methods, and below it in others"}}, "inside_the_wire": {"about": "In PBEsol. The shares of the conductance along [111] weigh each state by its projections on the atoms' spheres, which favour d orbitals.", "a_bond_joins_atoms_of_the_ideal_cut_within_A": 2.93, "percent_of_the_bulk's_bonds_lost": 19, "mean_change_in_a_bond's_length_percent": -0.6, "widest_distance_across_between_nuclei_A": 11.4, "percent_of_atoms_that_lost_a_bond": 56, "percent_of_the_conductance_on_those": 72}, "structure_in_PBEsol": {"repeat_A": [[4.8899, 0.0, 0.0]], "currents'_directions": {"[111]": [1.0, 0.0, 0.0]}, "atoms_A": [["Co", 0.0, 5.65, 8.485], ["Al", 2.445, 5.65, 8.466], ["Al", 4.075, 4.507, 10.446], ["Co", 1.63, 4.524, 10.436], ["Co", 3.26, 6.776, 10.436], ["Al", 0.815, 6.793, 10.446], ["Co", 3.26, 3.359, 8.463], ["Al", 0.815, 3.343, 8.454], ["Co", 1.63, 7.941, 8.463], ["Al", 4.075, 7.957, 8.454], ["Co", 1.652, 4.514, 6.513], ["Al", 4.088, 4.525, 6.522], ["Co", 3.238, 6.786, 6.513], ["Al", 0.802, 6.775, 6.522], ["Al", 2.445, 5.65, 12.45], ["Co", 0.0, 5.65, 12.432], ["Co", -0.023, 2.247, 10.438], ["Al", 2.432, 2.261, 10.444], ["Co", 0.023, 9.053, 10.438], ["Al", 2.458, 9.039, 10.444], ["Al", 0.828, 3.385, 12.392], ["Co", 3.282, 3.384, 12.407], ["Al", 4.062, 7.915, 12.392], ["Co", 1.608, 7.916, 12.407], ["Co", -0.01, 2.267, 6.492], ["Al", 2.426, 2.103, 6.448], ["Co", 0.01, 9.033, 6.492], ["Al", 2.464, 9.197, 6.448], ["Co", 1.64, 1.106, 8.503], ["Al", 4.093, 0.985, 8.383], ["Co", 3.25, 10.194, 8.504], ["Al", 0.797, 10.315, 8.383], ["Co", 0.0, 5.65, 4.568], ["Al", 2.445, 5.65, 4.403], ["Co", 1.62, 4.489, 14.363], ["Al", 4.056, 4.532, 14.528], ["Al", 0.834, 6.768, 14.528], ["Co", 3.27, 6.811, 14.363], ["Co", 3.331, 3.425, 4.643], ["Al", 0.86, 3.38, 4.5], ["Co", 1.559, 7.875, 4.644], ["Al", 4.03, 7.92, 4.5], ["Co", 1.63, 1.131, 12.395], ["Al", 4.075, 0.988, 12.478], ["Co", 3.26, 10.169, 12.395], ["Al", 0.815, 10.312, 12.478], ["Co", 3.189, 0.084, 10.43], ["Al", 0.77, -0.063, 10.464], ["Co", 1.701, 11.216, 10.43], ["Al", 4.12, 11.363, 10.464], ["Co", 0.071, 2.309, 14.284], ["Al", 2.489, 2.207, 14.395], ["Al", 2.401, 9.093, 14.395], ["Co", -0.071, 8.991, 14.284]], "their_moments_muB": [0.02, 0.0, 0.0, 0.02, 0.02, 0.0, 0.11, 0.0, 0.11, 0.0, 0.08, -0.01, 0.08, -0.01, 0.0, 0.11, 0.08, -0.01, 0.08, -0.01, -0.01, 0.08, -0.01, 0.08, 0.43, -0.01, 0.43, -0.01, 0.43, -0.01, 0.43, -0.01, 0.48, -0.01, 0.43, -0.01, -0.01, 0.43, 0.63, -0.01, 0.63, -0.01, 0.48, -0.01, 0.48, -0.01, 0.63, -0.01, 0.63, -0.01, 0.63, -0.01, -0.01, 0.63]}, "notes_on_the_results": {"doubts": ["The methods differ by over half on the largest moment, which is part of their spread."]}, "run_times": ["PBEsol relaxation of a bulk crystal, in VASP (2 atoms): 5 s on 16 vCPUs (AMD EPYC).", "PBEsol bands of a bulk crystal, in VASP (2 atoms): 82 s on 16 vCPUs (AMD EPYC).", "r²SCAN relaxation of a bulk crystal, in VASP, 2 runs (2 atoms): 16 to 30 s each on 16 vCPUs (AMD EPYC).", "r²SCAN bands of a bulk crystal, in VASP (2 atoms): 194 s on 16 vCPUs (AMD EPYC).", "RPBE relaxation of a bulk crystal, in VASP, 2 runs (2 atoms): 6 to 12 s each on 16 vCPUs (AMD EPYC).", "RPBE bands of a bulk crystal, in VASP (2 atoms): 70 s on 16 vCPUs (AMD EPYC).", "PBEsol relaxation of a wire, in VASP, 4 runs (54 atoms): 804 to 2,905 s each on 32 vCPUs (AMD EPYC, Intel Xeon).", "PBEsol single point of a wire, in VASP, 3 runs (54 atoms): 1,202 to 1,719 s each on 32 vCPUs (AMD EPYC, Intel Xeon).", "PBEsol bands of a wire, in VASP (54 atoms): 5,069 s on 32 vCPUs (AMD EPYC).", "PBEsol single point of a bulk crystal, in VASP (2 atoms): 15 s on 16 vCPUs (Intel Xeon).", "r²SCAN bands of a wire, in VASP (54 atoms): 24,694 s on 32 vCPUs (AMD EPYC).", "r²SCAN single point of a wire, in VASP (54 atoms): 3,496 s on 32 vCPUs (Intel Xeon).", "r²SCAN single point of a bulk crystal, in VASP (2 atoms): 38 s on 16 vCPUs (Intel Xeon).", "RPBE bands of a wire, in VASP (54 atoms): 7,103 s on 32 vCPUs (AMD EPYC).", "RPBE single point of a wire, in VASP (54 atoms): 1,535 s on 32 vCPUs (Intel Xeon).", "RPBE single point of a bulk crystal, in VASP (2 atoms): 17 s on 16 vCPUs (AMD EPYC)."]}